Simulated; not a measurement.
{"formula": "CaZr2Ir3", "space_group": "P4/mmm", "property": "Bader charges", "method": {"name": "r²SCAN, with Bader's analysis of the density", "program": "our DFT code", "known_error": "In our tests on over 100 crystals, our DFT code's and VASP's mean charges of an element differed by 0.01 e in the median, and by about 0.3 e at most, in perchlorates, where our DFT code's match a calculation with all the electrons."}, "notes": ["Sites are numbered by element in the order of the structure's list, and are given only where an element's atoms differ by 0.05 e or more.", "A Bader charge is not an oxidation state: in a salt it's usually smaller, and in an alloy it also counts how the atoms share the space.", "Our own script averages the atoms' charges, and gives any maximum of the density on a bond between two like atoms of a non-metal or metalloid to those atoms.", "Electrons between the atoms, as in an electride, count as an atom's unless the density has a maximum there.", "The values leave out spin–orbit coupling."], "values": {"mean_charges_e": {"Ca": 1.34, "Zr": 1.78, "Ir": -1.63}, "charges_of_unlike_sites_e": {"Ir1": -1.58, "Ir2": -1.66}, "mean_basin_volumes_Å3": {"Ca": 13.0, "Zr": 12.1, "Ir": 25.1}}, "structure": {"cell": {"a": 3.257, "c": 10.62}, "sites": [["Ca", "1a", 0, 0, 0], ["Zr", "2g", 0, 0, 0.337], ["Ir", "1d", 0.5, 0.5, 0.5], ["Ir", "2h", 0.5, 0.5, 0.1995]], "relaxed_in": "r²SCAN", "starting_structure": "a calculated one from the Alexandria database"}, "ground_state": {"method": "r²SCAN", "program": "our DFT code", "energy_above_hull_meV_per_atom": 18, "magnetic_order": "none"}, "run_times": {"this_property": ["Our DFT code, r²SCAN single point with Bader charges (6 atoms, 768 k-points): 13 s on 4 vCPUs (AMD EPYC)."]}}